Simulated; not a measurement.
{"formula": "Cd3IO6", "space_group": "R-3", "property": "orbital make-up of the electronic states", "method": {"name": "r²SCAN, with Löwdin's projections of the states", "program": "our DFT code", "known_error": "In our tests on 61 crystals, our DFT code and VASP agreed within 0.05 eV on a centre and 1 point on a share nine times in ten, but another choice of orbitals often changes a share by 10 to 60% of itself, and typically moves a centre by 0.1 eV, or by 0.3 for an early metal's d and 0.7 for a metal's p."}, "notes": ["Our DFT code projects the states on free atoms' orbitals, made orthogonal by Löwdin's method, and our own script averages over energy, so counts and shares are approximate.", "A shell's centre is the mean energy of the middle 80% of its filled states, over all its element's atoms, and its marks are the means around their 10% and 90% points. Its count includes its share of the bonds, so a formally empty shell has one too.", "What a shell has below the lowest energy that is counted, as in the 2s bands of N, O and F, is left out, so its count can be short.", "In our tests against measurement (in arXiv:1505.05245 and arXiv:2007.11150), r²SCAN put the d states of Zn and Cd 1.6 to 3.2 eV too high.", "Energies are from the valence-band top, and states are counted down to −12 eV, or −17 for Cd 4d. A shell may have gaps between its marks, so its centre is a mean and needn't be a level. Weight in a distant band can pull a mark far out, and the centre too.", "The shares of the highest filled and the lowest empty state are means over any states that are degenerate with them. Those within 0.3 eV can differ, since a flatter band nearby can outweigh that state.", "These states are calculated without spin–orbit coupling, which would split I 5p.", "The remaining notes are on the crystal's structure and ground state.", "The gap of an oxide of Zn, Cd, In or tetravalent Sn in r²SCAN is often half the real one."], "caution": "Some of these results are doubtful; see the notes after them.", "structure": {"cell": {"a": 9.258, "c": 11.434}, "sites": [["Cd", "18f", 0.0335, 0.2567, 0.2157], ["I", "3a", 0, 0, 0], ["I", "3b", 0, 0, 0.5], ["O", "18f", 0.0188, 0.1829, 0.8837], ["O", "18f", 0.0394, 0.1865, 0.4073]], "relaxed_in": "r²SCAN", "starting_structure": "a calculated one from the Open Quantum Materials Database"}, "values": {"filled_shells": {"Cd 4d": {"electrons_per_atom": 9.9, "centre_eV": -7.6, "lower_mark_eV": -8.3, "upper_mark_eV": -5.9}, "I 5p": {"electrons_per_atom": 1.8, "centre_eV": -7.06, "lower_mark_eV": -8.7, "upper_mark_eV": -4.9}, "O 2p": {"electrons_per_atom": 5.1, "centre_eV": -3.63, "lower_mark_eV": -7.4, "upper_mark_eV": -1.7}}, "shares_within_0.3_eV_of_the_valence_band_top_percent": {"O 2p": 72, "Cd 4d": 2, "the rest": 26}, "shares_within_0.3_eV_of_the_conduction_band_bottom_percent": {"O 2p": 50, "Cd 4d": 1, "I 5p": 1, "the rest": 48}, "shares_of_the_highest_filled_state_percent": {"O 2p": 74, "Cd 4d": 2, "the rest": 25}, "shares_of_the_lowest_empty_state_percent": {"O 2p": 56, "Cd 4d": 2, "the rest": 42}}, "ground_state": {"method": "r²SCAN", "program": "our DFT code", "energy_above_hull_meV_per_atom": 19, "magnetic_order": "none"}, "notes_on_the_results": {"notes": ["The rest of the states lies in shells that aren't named, such as most elements' outer s, or in no orbital, as between the atoms. At the conduction-band bottom it is so large that the named shells are a poor description. Most metals' empty p shells aren't projected on, so their neighbours' counts and shares take in part of that weight.", "The remaining notes are on the crystal's structure and ground state.", "Another structure of this formula, one built by analogy with a form of Cd₃TeO₆, in space group P1, lies 7 meV per atom below the crystal."]}, "run_times": {"this_property": ["Our DFT code, r²SCAN single point with density of states (20 atoms, 4×4×4 k-mesh, 9×9×9 k-mesh for the density of states): 48 s on 16 vCPUs (Intel Xeon)."]}}